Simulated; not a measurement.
{"formula": "Zn2WO4", "space_group": "C2/c", "property": "point defect", "of": {"defect": "Zn on W's site"}, "method": {"name": "r²SCAN supercell at one k-point, searched from several starting structures in PBEsol, relaxed in VASP, given its energies by single points in our DFT code, corrected for its size, and set against HSE06's band edges", "program": "VASP 6.6.1 for the supercells' structures, with our DFT code for their energies, our DFT code for the band edges and the permittivity, and pydefect 0.10.1 for the correction", "known_error": "This sort of defect wasn't checked systematically, but donors' levels deeper than 0.1 eV were 0.4 eV from measured ones on average, and anion vacancies' 0.6 eV; formation energies were 0.5 eV off for Schottky and Frenkel pairs, nearly all in halides, and a like calculation of neutral oxygen vacancies was 0.8 eV off. All those tests but the oxygen vacancies' had VASP's energies for the supercells, and not our DFT code's. The cells weren't relaxed again in our DFT code, which would usually change the energies only slightly. A capture's relaxation and emission peak are more sensitive to that."}, "notes": ["Charges from 0 to −2 were calculated, in a supercell of 70 atoms whose images lie 10.2 Å apart. There, at one mean-value k-point, away from Γ, VASP relaxed twelve defect structures with PBEsol, and then, with r²SCAN, the best at each charge that the defect held. A relaxation stops, often at its first step in the second functional, once it is predicted to gain under 4 meV more in the first or 8 meV in the second, and that gain is counted. One that runs out of steps may have up to 50 meV left. The size correction (after Kumagai and Oba) uses a static permittivity of 13 to 31 by axis.", "The remaining notes are on the crystal's structure and ground state.", "The gap in r²SCAN is typically 20 to 30% too narrow, by our tests."], "caution": "Some of these results are doubtful; see the notes after them.", "structure": {"cell": {"a": 7.924, "b": 10.906, "c": 4.787, "beta": 115.23}, "sites": [["Zn", "8f", 0.1433, 0.1192, 0.4662], ["W", "4e", 0, 0.6029, 0.25], ["O", "8f", 0.1522, 0.4502, 0.1577], ["O", "8f", 0.1512, 0.2948, 0.676]], "relaxed_in": "r²SCAN", "starting_structure": "a calculated one from the Open Quantum Materials Database"}, "values": {"host_band_gap_eV": 1.87, "stable_charges": [0, -2], "further_charges_may_be_stable": true, "transition_levels": [{"charges": "0/-2", "above_valence_band_eV": null, "below_conduction_band_eV": null}], "formation_energy_with_fermi_level_at_valence_band_top_eV": {"0": null, "-1": 3.87, "-2": 5.09}, "formation_energy_with_fermi_level_in_mid_gap_eV": null, "growth_for_these_energies": {"favours_the_defect": "most", "chemical_potentials_from_elements_at_0_K_eV": {"Zn": -0.12, "W": -0.1}, "in_equilibrium_with": ["the phases into which the crystal would decompose, in its place", "solid ZnO from the Materials Project", "solid Zn₂W₃O₈ from our own calculations", "solid ZnWO₄ from the Materials Project"]}, "opposite_growth": {"chemical_potentials_from_elements_at_0_K_eV": {"Zn": -0.07, "W": 0.0}, "in_equilibrium_with": ["the phases into which the crystal would decompose, in its place", "elemental W", "solid ZnO from the Materials Project", "solid Zn₂W₃O₈ from our own calculations"], "adds_to_formation_energy_eV": 0.05}, "capture_of_a_carrier": {"charge_before": -2, "captures": "hole", "zero_phonon_line_eV": 1.22, "relaxation_energy_eV": 0.36, "mean_phonon_energy_meV": 39, "huang_rhys_factor": null, "classical_barrier_to_nonradiative_capture_eV": null, "emission_peak_if_radiative_eV": 0.86, "emission_width_at_300_K_eV": 0.35}}, "ground_state": {"method": "r²SCAN", "program": "our DFT code", "energy_above_hull_meV_per_atom": 92, "magnetic_order": "none"}, "notes_on_the_results": {"notes": ["Aligned by the mean electrostatic potential, HSE06's valence-band top lies 0.14 eV below r²SCAN's, and its conduction-band bottom 0.36 eV above r²SCAN's, whose gap is 1.37 eV with the supercell's settings. These values leave out spin–orbit coupling, which narrows the ground state's gap by 0.05 eV. Unless it is said below, a deep level stays put while those edges move, so its depth changes by that edge's shift.", "The formation energies and levels are from single points in our DFT code with r²SCAN, at the same k-point, on the structures that VASP relaxed: the perfect cell's and the defect's at charges of 0, −1 and −2. The elements' energies are our DFT code's too, as the chemical potentials are. The structures, the spins, the orbitals that decide which states count and the relaxation that follows a capture are VASP's. So are r²SCAN's own gap and band edges above.", "At a charge of −2, it has 3 O at 2.03 to 2.35 Å and 1 Zn at 2.46 Å, where W had 4 O at 1.78 to 1.90 Å (of which 2 O are now 3.01 to 3.37 Å away), and lies 1.3 Å off the site, and one O atom has moved 2.5 Å away from the defect's site. At a charge of 0, it has 4 O at 1.96 to 2.14 Å, where W had 4 O at 1.78 to 1.90 Å (of which 1 O is now 3.75 Å away), and lies 1.7 Å off the site, and one O atom has moved 2.1 Å away from the defect's site.", "These energies put the crystal 92 meV per atom above its competing phases of other formulas, so it is taken as level with them, which narrows the chemical potentials' range or fixes them.", "At a charge of −2 the defect can capture a hole from the valence-band top, which frees 1.22 eV. The atoms then move, by 2.6 amu^½ Å in mass-weighted distance, and give 0.36 eV to phonons, so the emission peaks at 0.86 eV. Of that relaxation, 0.16 eV is the correction for the cell's size, mostly for the ions' polarisation beyond it. The motion and its forces are only those within the cell. By the forces that set off that motion, the phonons' mean energy is 39 meV. That makes the band 0.28 eV wide at half its height in the cold, and 0.35 eV at 300 K. The classical barrier to capture and the Huang–Rhys factor are too sensitive to the small forces that were left on the initial structure to be given. Any error in HSE06's gap passes into these energies. This capture is at the level (−1/−2), 1.22 eV above the valence-band top and 0.65 eV below the conduction-band bottom. That isn't among the levels above, since the state at a charge of −1 misses being stable by 0.01 eV where it comes nearest. In that state, with one unpaired electron and 50% of the atoms' spin on three Zn, it has 3 O at 1.99 to 2.20 Å, where W had 4 O at 1.78 to 1.90 Å (of which 2 O are now 2.89 to 3.45 Å away), and lies 1.4 Å off the site, and one O atom has moved 2.4 Å away from the defect's site. Stiff modes rule the phonons' mean energy, so a Huang–Rhys factor made from it would be a lower bound. In our tests in GaN, this method's emission peaks were 0.15 to 0.9 eV too low.", "No run was made at a positive charge, since the search stops where PBEsol shows no level of the defect's own for more holes, so such a state isn't ruled out.", "O₂ is taken as no richer than at 1000 K and 1 bar, and all else is at 0 K. No growth is in equilibrium with so unstable a crystal. Its own atoms' chemical potentials are on average 0.09 eV higher than those that are used, and one element's may be many times that, which would shift the formation energies, but not the levels.", "No charge more negative than −2 was calculated, though it may reach one, so a level may be missing, and the formation energy too high. This Zn has four valence electrons fewer than the W that it replaces, so the defect could take electrons as far as a charge of −4, and may well have further acceptor levels. This Zn has no valence electron left to give once the defect's charge is −2, so at 0 the further holes are on the host's atoms. Only the nearest neighbours are listed, so longer bonds may be left out.", "With two or more holes, this defect may have a lower structure than the search found, since two O atoms can then bond, and not every pair was tried. So the values that this is likeliest to change aren't given, and the others are for the structures that were found."]}, "run_times": {"this_property": ["Our DFT code, r²SCAN single point (14 atoms, 60 k-points): 7 s on 4 vCPUs (AMD EPYC).", "Our DFT code, HSE06 single point with band energies (14 atoms, 90 k-points, bands at 4 k-points): 2.4 min on 16 vCPUs (AMD EPYC).", "Our DFT code, r²SCAN single point with band energies (14 atoms, 96 k-points, bands at 4 k-points): 11 s on 4 vCPUs (AMD EPYC).", "Our DFT code, r²SCAN DFPT Γ-point phonons, permittivity and Born charges with their ground state (14 atoms, 144 k-points, further k-points of its own for the field's response): 2.7 min on 16 vCPUs (AMD EPYC).", "pydefect, finite-size charge corrections, 11 runs: 2 to 3 s each on 4 vCPUs (AMD EPYC), summing to 24 s.", "Our DFT code, r²SCAN single point, 4 runs (70 atoms, 1 k-point): from 20 s to 99 s (spin-polarised, charged cell) on 4 vCPUs (Intel Xeon), summing to 3.5 min.", "Its runs, timed or not, include those on the perfect crystal, and any on an element, but not those behind its hull of competing phases."]}}